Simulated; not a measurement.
{"formula": "Sc6Zr2Ti", "space_group": "P4_2/mnm", "property": "a calculation that gave no result", "of": {"calculation": "magnetocrystalline anisotropy", "settings": {"functional": "r2SCAN", "self-consistent": false}}, "method": {"name": "magnetocrystalline anisotropy, for the crystal as relaxed in r²SCAN", "program": "dft"}, "notes": ["The remaining notes are on the crystal's structure and ground state.", "r²SCAN can give a metal moments that are too large, or that the real one lacks, and can choose the wrong order."], "structure": {"cell": {"a": 9.7, "c": 4.524}, "sites": [["Sc", "4f", 0.3393, 0.3393, 0], ["Sc", "8i", -0.002, 0.6764, 0], ["Zr", "4g", 0.3411, 0.6589, 0], ["Ti", "2a", 0, 0, 0]], "relaxed_in": "r²SCAN", "starting_structure": "a calculated one from the Alexandria database"}, "ground_state": {"method": "r²SCAN", "program": "dft", "energy_above_hull_meV_per_atom": 88, "magnetic_order": "antiferromagnetic"}, "notes_on_the_results": {"notes": ["The anisotropy is not settled, since the spins' response to spin–orbit coupling could not be solved."]}, "run_times": {"this_calculation": ["r²SCAN single point with force-theorem magnetic anisotropy, stopped by an error, 2 runs (18 atoms, 108 k-points, spin-polarised): 5.0 to 6.4 min each on 16 vCPUs (Intel Xeon)."]}}